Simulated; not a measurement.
{"formula": "IrSn2", "space_group": "Cmce", "property": "Bader charges", "method": {"name": "r²SCAN, with Bader's analysis of the density", "program": "our DFT code", "known_error": "In our tests on over 100 crystals, our DFT code's and VASP's mean charges of an element differed by 0.01 e in the median, and by about 0.3 e at most, in perchlorates, where our DFT code's match a calculation with all the electrons."}, "notes": ["Sites are numbered by element in the order of the structure's list, and are given only where an element's atoms differ by 0.05 e or more.", "A Bader charge is not an oxidation state: in a salt it's usually smaller, and in an alloy it also counts how the atoms share the space.", "Our own script averages the atoms' charges, and gives any maximum of the density on a bond between two like atoms of a non-metal or metalloid to those atoms.", "Electrons between the atoms, as in an electride, count as an atom's unless the density has a maximum there.", "The values leave out spin–orbit coupling."], "structure": {"cell": {"a": 12.232, "b": 6.357, "c": 6.36}, "sites": [["Ir", "8d", 0.1194, 0, 0], ["Sn", "8e", 0.25, 0.2456, 0.25], ["Sn", "8f", 0, 0.1597, 0.6596]], "relaxed_in": "r²SCAN", "starting_structure": "a guess, made by putting other elements into another crystal's structure, and relaxing or resizing it with learned potentials"}, "values": {"mean_charges_e": {"Ir": -1.25, "Sn": 0.63}, "charges_of_unlike_sites_e": {"Sn1": 0.74, "Sn2": 0.51}, "mean_basin_volumes_Å3": {"Ir": 22.5, "Sn": 19.6}}, "ground_state": {"method": "r²SCAN", "program": "our DFT code", "energy_above_hull_meV_per_atom": 26, "magnetic_order": "none"}, "notes_on_the_results": {"notes": ["The remaining notes are on the crystal's structure and ground state.", "The crystal lies 26 meV per atom above another structure of this formula, a measured one (COD 9009019) in space group Fm-3m."]}, "run_times": {"this_property": ["Our DFT code, r²SCAN single point with Bader charges (12 atoms, 360 k-points): 21 s on 16 vCPUs (Intel Xeon)."]}}